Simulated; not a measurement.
{"formula": "K2PaSi3O9", "space_group": "P6_3/m", "property": "relaxed structure and formation energy", "method": {"name": "r²SCAN", "program": "dft", "known_error": "On compounds of Pa to Cm in our tests, with or without rVV10, it missed over 50 measured formation enthalpies by 0.07 to 0.08 eV per atom and 147 volumes by 2.2% on average. Its competing phases and elements may have used any of our builds. Put on one zero, their energies agreed within 0.13 meV per atom in nine of ten, but about one magnetic run in fifty ended in another state."}, "notes": ["A learned potential took the relaxation's first steps, and DFT finished it. No distortion of lower symmetry was looked for, except any that an order of spins or orbitals brings, so the crystal may be unstable against one.", "The values with spin–orbit coupling rest on a further run, with no atom moved and the spins started along c. All the others leave it out. With Pa to Cm we haven't tested the coupling's effect on the formation energy against measurement, and it can differ much between functionals and between programs.", "The hull is built from a list of measured and predicted phases of these elements, in the same method. Most of those were relaxed by a learned potential and then loosely by DFT, which in a few left the potential's cell as it was.", "In our tests the cohesive energies of Th to Cm missed by up to 1 eV per atom.", "A label such as O1 counts that element's sites, in the structure's order.", "The formation energy is relative to bcc K, tetragonal Pa, diamond Si and O₂ molecules.", "Our list of phases has no other structure of this formula, so none was compared.", "Few compounds of Pa have been made, so a missing competing phase is likelier than usual.", "A partly filled 5f shell has several states in r²SCAN, and a calculation can end in one that is up to 0.1 eV per atom above the lowest, with another gap and another ranking of the magnetic orders.", "The moments on protactinium are the spins alone, without the orbital moment, which opposes the spin and is usually as large or larger. The real moments on protactinium, and their order, may be quite different, or they may vanish.", "Protactinium has no stable isotope, so this crystal is radioactive.", "With spin–orbit coupling a gap in r²SCAN is usually too narrow, so it needn't be nearer the real one than the gap without.", "r²SCAN can choose the wrong magnetic order, or give one to a crystal that really has none."], "caution": "Some of these results are doubtful; see the notes after them.", "values": {"formation_energy_eV_per_atom": -3.049, "energy_above_hull_meV_per_atom": 0, "cohesive_energy_eV_per_atom": 6.23, "band_gap_eV": 1.16, "gap_is_direct": true, "least_direct_gap_eV": 1.16, "density_g_per_cm3": 3.86, "volume_Å3_per_atom": 15.41, "magnetic_order": "antiferromagnetic", "kind_of_order_is_decided_in_this_method": false, "net_moment_μB_per_formula_unit": 0.0, "formation_energy_with_spin_orbit_eV_per_atom": -3.049, "band_gap_with_spin_orbit_eV": 0.99, "dimensions_of_bonding": 3, "is_polar": false, "nearest_neighbours_Å": {"Si–O": 1.61, "Pa–O": 2.27, "K–O": 2.8}, "neighbours": {"K": "12 O (3 at 2.80 and 9 at 3.17 to 3.52 Å)", "Pa": "6 O at 2.27 Å [PaO₆ octahedron]", "Si": "4 O (2 at 1.61 and 2 at 1.65 Å) [SiO₄ tetrahedron, angles 106 to 116°]", "O1": "2 Si at 1.65 Å (134° apart) and 4 K (2 at 3.43 and 2 at 3.52 Å)", "O2": "1 Si at 1.61 Å, 1 Pa at 2.27 Å and 2 K at 2.80 and 3.17 Å"}, "shortest_distances_of_other_pairs_Å": {"Si–Si": 3.03, "K–Si": 3.63, "Pa–Si": 3.64}, "lowest_mixture_of_other_formulas": [{"formula": "K2Si4O9", "space_group": "P6_3/m", "share_of_atoms": 0.514, "formation_energy_eV_per_atom": -2.862, "structure_is_from": "the Materials Project"}, {"formula": "K2Si2O5", "space_group": "P2_1/c", "share_of_atoms": 0.258, "formation_energy_eV_per_atom": -2.738, "structure_is_by_analogy": true}, {"formula": "KPa9O20", "space_group": "P-1", "share_of_atoms": 0.222, "formation_energy_eV_per_atom": -3.8, "structure_is_by_analogy": true}, {"formula": "Si", "share_of_atoms": 0.006}], "energy_above_that_mixture_meV_per_atom": -26}, "structure": {"cell": {"a": 7.114, "c": 10.549}, "sites": [["K", "4f", "1/3", "2/3", 0.0511], ["Pa", "2b", 0, 0, 0], ["Si", "6h", 0.3979, 0.1197, 0.25], ["O", "6h", 0.4808, 0.381, 0.25], ["O", "12i", 0.0108, 0.7411, 0.6208]], "relaxed_in": "r²SCAN", "before_relaxation": {"source": "a guess, made by putting other elements into a known structure and scaling its cell", "space_group": "P6_3/m", "cell": {"a": 7.197, "c": 10.445}, "sites": [["K", "4f", "1/3", "2/3", 0.0593], ["Pa", "2b", 0, 0, 0], ["Si", "6h", 0.4015, 0.134, 0.25], ["O", "6h", 0.4931, 0.3899, 0.25], ["O", "12i", 0.032, 0.7574, 0.6224]]}}, "notes_on_the_results": {"notes": ["The lowest orders that were compared lie within 1 meV per magnetic atom of each other, so in this method the crystal would order only below about 10 K, if at all, unless other pairs of spins couple more strongly.", "Through its 6 O, Pa shares corners with 6 Si. Through its 4 O, Si shares corners with 2 Pa and 2 Si (Si–O–Si 134°). That count leaves out K.", "The K₂Si₂O₅ in the mixture lies 4 meV per atom below a measured form, which is in space group Cc (COD 2003026).", "The magnetic order is undecided, since the lowest states are too close to rank with confidence.", "The band gap is direct, at Γ. The valence bands are as high at A, to within 0.01 eV. r²SCAN puts the filled 5f levels of protactinium too high and the empty ones too low, so the real gap may be much wider than r²SCAN's, as it was by 1.5 to 2 eV in our tests of three dioxides."]}, "run_times": {"relaxation_and_ground_state": ["The learned potential PET-MAD, first guess at the structure, which DFT may not use (30 atoms): 14 s on 4 vCPUs (AMD EPYC).", "r²SCAN single point, 10 runs (spin-polarised): from 10 s (30 atoms, 48 k-points, light settings) to 97 s (60 atoms, 32 k-points, light settings) on 16 vCPUs (Intel Xeon), summing to 4.4 min.", "r²SCAN single point (30 atoms, 48 k-points, light settings): 18 s on 4 vCPUs (Intel Xeon).", "r²SCAN relaxation (30 atoms, 48 k-points, spin-polarised, 5 steps): 27 s on 16 vCPUs (Intel Xeon).", "r²SCAN single point with band energies, 3 runs (30 atoms, spin-polarised): from 9 s (18 k-points, bands at 8 k-points) to 72 s (108 k-points, bands at 8 k-points) on 16 vCPUs (Intel Xeon), summing to 2.0 min.", "r²SCAN+SOC single point with band energies, 2 runs (30 atoms, 18 k-points): 22 s (with a search for the band edges over many further k-points) and 35 s (bands at 8 k-points) on 16 vCPUs (Intel Xeon).", "Together these used 2.1 vCPU-hours."]}}